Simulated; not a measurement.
{"formula": "TaMnFeCo", "space_group": "F-43m", "property": "relaxed structure and formation energy", "method": {"name": "r²SCAN", "program": "dft", "known_error": "On magnetic metals in our tests, it missed measured formation enthalpies by 0.08 eV per atom and volumes by 2% on average. Its competing phases and elements may have used any of our builds. Put on one zero, their energies agreed within 0.13 meV per atom in nine of ten, but about one magnetic run in fifty ended in another state."}, "notes": ["A learned potential took the relaxation's first steps, and DFT finished it. No distortion of lower symmetry was looked for, except any that an order of spins or orbitals brings, so the crystal may be unstable against one.", "The values with spin–orbit coupling rest on a further run, with no atom moved and the spins started along c. All the others leave it out.", "The hull is built from a list of measured and predicted phases of these elements, in the same method. Most of those were relaxed by a learned potential and then loosely by DFT, which in a few left the potential's cell as it was.", "In our tests the cohesive energies of 22 transition metals missed by 0.4 eV per atom on average, and a compound carries its elements' errors in proportion.", "The states at the Fermi level are averaged over about 0.1 eV.", "Our list of phases has no other structure of this formula, so none was compared.", "r²SCAN puts the magnetic metals Cr, Fe and Co too low in energy beside many of their compounds, so one that has been made can seem unstable, most of all where that element is among its competing phases. In our tests, the formation energies of CoSb, Co₂P, Zr₂Co, HfCo₂, FeGe, FeSi and Cr₃Si lay about 0.1 to 0.2 eV per atom above measured ones, but those of Pt's alloys with Cr or Fe (CrPt₃, FePt, FePt₃ and Fe₃Pt) lay about as far below.", "r²SCAN can give a metal moments that are too large, or that the real one lacks, and can choose the wrong order."], "structure": {"cell": {"a": 5.915}, "sites": [["Ta", "4a", 0, 0, 0], ["Mn", "4b", 0.5, 0.5, 0.5], ["Fe", "4c", 0.25, 0.25, 0.25], ["Co", "4d", 0.75, 0.75, 0.75]], "relaxed_in": "r²SCAN", "before_relaxation": {"source": "a calculated one from the Alexandria database", "space_group": "F-43m", "cell": {"a": 5.927}, "sites": [["Ta", "4a", 0, 0, 0], ["Mn", "4b", 0.5, 0.5, 0.5], ["Fe", "4c", 0.25, 0.25, 0.25], ["Co", "4d", 0.75, 0.75, 0.75]]}}, "values": {"formation_energy_eV_per_atom": -0.124, "energy_above_hull_meV_per_atom": 72, "cohesive_energy_eV_per_atom": 5.27, "band_gap_eV": 0.0, "states_at_fermi_level_per_eV_per_atom": 0.44, "unenhanced_sommerfeld_coefficient_mJ_per_K2_per_mol_of_atoms": 1.04, "density_g_per_cm3": 11.25, "volume_Å3_per_atom": 12.94, "magnetic_order": "ferromagnetic", "kind_of_order_is_decided_in_this_method": true, "net_moment_μB_per_formula_unit": 5.06, "formation_energy_with_spin_orbit_eV_per_atom": -0.132, "band_gap_with_spin_orbit_eV": 0.0, "states_at_fermi_level_with_spin_orbit_per_eV_per_atom": 0.46, "dimensions_of_bonding": 3, "is_polar": false, "nearest_neighbours_Å": {"Mn–Fe": 2.56, "Ta–Co": 2.56, "Ta–Fe": 2.56}, "neighbours": {"Ta": "4 Fe at 2.56 Å, 4 Co at 2.56 Å and 6 Mn at 2.96 Å", "Mn": "4 Fe at 2.56 Å, 4 Co at 2.56 Å and 6 Ta at 2.96 Å", "Fe": "4 Ta at 2.56 Å, 4 Mn at 2.56 Å and 6 Co at 2.96 Å", "Co": "4 Ta at 2.56 Å, 4 Mn at 2.56 Å and 6 Fe at 2.96 Å"}, "lowest_mixture_of_other_formulas": [{"formula": "TaMnCo2", "space_group": "Fm-3m", "share_of_atoms": 0.438, "formation_energy_eV_per_atom": -0.286, "structure_is_from": "our own calculations"}, {"formula": "Ta3MnFe8", "space_group": "R3m", "share_of_atoms": 0.375, "formation_energy_eV_per_atom": -0.101, "structure_is_from": "Alexandria"}, {"formula": "Mn2Co", "space_group": "I4/mmm", "share_of_atoms": 0.094, "formation_energy_eV_per_atom": -0.227, "structure_is_from": "our own calculations"}, {"formula": "TaMn", "space_group": "Pm-3m", "share_of_atoms": 0.094, "formation_energy_eV_per_atom": -0.131, "structure_is_by_analogy": true}], "energy_above_that_mixture_meV_per_atom": 72}, "notes_on_the_results": {"notes": ["The formation energy is relative to bcc Ta, antiferromagnetic δ-Mn (lower in r²SCAN than its usual form), ferromagnetic bcc Fe and ferromagnetic fcc Co (lower in r²SCAN than its usual form)."]}, "run_times": {"relaxation_and_ground_state": ["The learned potential PET-OMat, first guess at the structure, which DFT may not use (4 atoms): 12 s on 4 vCPUs (AMD EPYC).", "r²SCAN single point, 4 runs (4 atoms, spin-polarised): from 13 s (9×9×9 k-mesh, light settings) to 35 s (1,024 k-points, light settings) on 4 vCPUs (Intel Xeon), summing to 80 s.", "r²SCAN relaxation (4 atoms, 9×9×9 k-mesh, spin-polarised, 5 steps): 18 s on 4 vCPUs (Intel Xeon).", "r²SCAN relaxation, 5 runs (spin-polarised): from 8 s (8 atoms, 392 k-points, 6 steps) to 28 s (16 atoms, 200 k-points, 6 steps) on 16 vCPUs (AMD EPYC), summing to 72 s.", "r²SCAN single point, 16 runs (spin-polarised): from 7 s (4 atoms, 1,024 k-points, light settings) to 61 s (8 atoms, 864 k-points) on 4 vCPUs (Intel Xeon), summing to 7.3 min.", "r²SCAN single point, 2 runs (16 atoms, spin-polarised): 23 s (400 k-points) and 27 s (256 k-points, light settings) on 16 vCPUs (AMD EPYC).", "r²SCAN single point with band energies (4 atoms, 16×16×16 k-mesh, bands at 145 k-points, spin-polarised): 33 s on 4 vCPUs (Intel Xeon).", "r²SCAN single point with density of states (4 atoms, 14×14×14 k-mesh, spin-polarised): 23 s on 4 vCPUs (Intel Xeon).", "r²SCAN+SOC single point with density of states (4 atoms, 14×14×14 k-mesh): 29 s on 16 vCPUs (AMD EPYC).", "Together these used 81 vCPU-minutes."]}}